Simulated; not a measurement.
{"formula": "CaAg5Ga2", "space_group": "Immm", "property": "optical response and colour of a metal", "method": {"name": "r²SCAN", "program": "dft", "known_error": "In our tests on 21 metals, its reflectance near 633 nm missed the measured one by 4 percentage points in the median, but by 19 to 28 in copper, TiN and AuAl₂, and in an earlier test by 38 in VN."}, "notes": ["The spectrum is that of independent particles, without local fields or spin–orbit coupling. The free electrons' damping isn't calculated, but taken as 0.1 eV. The transitions between bands are smeared by 0.1 eV, and their lifetimes, which would smooth peaks and dips, are left out.", "A reflectance is a flat surface's at normal incidence, and the colour is that of its mirror reflection in daylight. They and ε are means over polarisations. The film is free-standing and has that mean ε, and the sunlight is AM1.5G. The sphere is far smaller than the wavelength, and a value for a range is a mean over photon energy.", "r²SCAN puts the filled d bands of Ag too high, so any transitions from them begin too low, in a true metal by some tenths of an eV.", "The lowest plasmon is taken as the first energy at which ε₁ rises through zero with an ε₂ under 2, or under 5 if that zero is sharp. The strongest peak of energy loss can lie far higher."], "values": {"unscreened_plasma_energy_of_free_electrons_eV": 5.61, "least_unscreened_plasma_energy_over_polarisations_eV": 5.25, "polarisation_of_plasmon_and_onset": "along a", "lowest_plasmon_eV": 7.91, "interband_onset_eV": null, "reflectance_percent": {"450 nm": 61, "550 nm": 76, "633 nm": 78, "650 nm": 78}, "permittivity_at_633_nm": {"ε1": -17, "ε2": 12}, "interband_ε2": {"0.5 eV": 74, "0.75 eV": 55, "1 eV": 33, "1.25 eV": 29, "1.5 eV": 21, "2 eV": 10, "3 eV": 4.9, "5 eV": 5.3}, "plasmonic_quality_−ε1/ε2_at_633_nm": 1.4, "colour_CIELAB": {"L*": 89, "a*": -2, "b*": 11, "C*": 11}, "sunlight_absorbed_by_an_opaque_piece_percent": 26, "daylight_through_a_10_nm_film_percent": 38, "width_of_hyperbolic_range_eV": 0.0, "absorption_of_a_small_sphere_in_water_um2_per_um3": {"400 to 700 nm": 30, "700 to 1350 nm": 3.5}, "mean_interband_ε2_from_800_to_2500_nm": 41}, "structure": {"cell": {"a": 3.979, "b": 7.716, "c": 10.177}, "sites": [["Ca", "2a", 0, 0, 0], ["Ag", "2d", 0.5, 0, 0.5], ["Ag", "8l", 0, 0.1905, 0.3555], ["Ga", "4j", 0.5, 0, 0.2381]], "relaxed_in": "r²SCAN", "starting_structure": "a calculated one from the Alexandria database"}, "ground_state": {"method": "r²SCAN", "program": "dft", "energy_above_hull_meV_per_atom": 82, "magnetic_order": "none"}, "notes_on_the_results": {"notes": ["The free electrons' plasma energy is 5.61 eV (6.0 along a, 5.5 along b and 5.3 along c). The plasmon is given for light polarised along a, where the crystal conducts best. With the transitions between bands, the lowest plasmon lies at 7.91 eV, where that polarisation's ε₁ rises through zero and ε₂, with the free electrons' part, is 1.6. By axis, the lowest plasmons are: 7.91 eV along a, none under 8 eV along b and 7.99 eV (a zero at 3.96 eV is too damped) along c.", "Up to 8 eV, the mean ε₂ of the transitions between bands has a local peak of 5.8 at 4.4 eV. For light polarised along a, the ε₂ of the transitions between bands is already over 1 at 0.3 eV, the lowest energy that is looked at, so no onset is given. A clear window, in which it stays under 1 just above the plasmon, is looked for only where the plasmon lies under 5 eV.", "At 633 nm, by axis, ε is −16 + 10i along a, −20 + 8.2i along b and −14 + 17i along c. Depending on the polarisation, it reflects 78% along a, 85% along b and 71% along c, a contrast of 14 points.", "The absorption of a small sphere of it in water has no strong, clear peak between 0.5 and 5 eV, but rises to 89 μm² per μm³ by 5 eV. The sphere's plasmon needs ε₁ near −3.5 and a small ε₂.", "From 3.96 eV to 4.29 eV, ε₁ is negative for one polarisation and positive for another, and that is the widest of several such stretches. But to count as hyperbolic it has to be larger in size than ε₂ in both, and no such range is 0.05 eV wide. Within that stretch it comes nearest at 4.12 eV, where ε is −0.53 + 5.1i along a, −0.93 + 4.9i along b and 0.49 + 5.9i along c."]}, "run_times": {"this_property": ["r²SCAN single point with independent-particle optics (8 atoms, 432 k-points, 216-point k-mesh for the optics, 119 bands, k·p interpolation between the k-points): 48 s on 4 vCPUs (AMD EPYC)."]}}